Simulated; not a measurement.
{"formula": "Ca0.75Y0.25VO3", "space_group": "Pnma", "property": "random alloy", "of": {"alloy": "Ca1-xYxVO3", "x": 0.25}, "method": {"name": "r²SCAN+U (U = 1 eV on V) on a special quasirandom cell of 80 atoms, at 0 K and without the entropy of mixing; the gap is HSE06's without spin–orbit coupling, from that cell's highest filled level to its lowest empty one", "program": "The DFT code, and icet 4.0 for the arrangement", "known_error": "In our tests on seven magnetic oxides of Ti or V, HSE06's gap was 0.9 to 2.2 eV wider than the measured one."}, "notes": ["The gap is that of one small arrangement, whose outermost levels may lie on a few atoms, so it can differ in a larger cell.", "In our tests two codes' mixing energies differed by up to 1.3 meV per atom, which here would be 0.03 eV in the interaction parameter.", "HSE06 can hold up the moments of an open d shell, and open a false gap in a compound that is really a metal, or make a real gap far too wide.", "r²SCAN+U can choose the wrong magnetic order for an end member, or give one to a crystal that really has none.", "The cell holds only 4 Y atoms, so it is a rough stand-in for a random alloy.", "The distances are means over each shared site's 8 nearest atoms.", "The formation energy is relative to fcc Ca, hcp Y (ferromagnetic in r²SCAN, unlike the real metal; the moments lower that metal by about 40 meV per Y atom), V's fitted energy and O₂'s fitted energy."], "caution": "Some of these results are doubtful; see the notes after them.", "values": {"band_gap_eV": 1.32, "mixing_energy_meV_per_atom": -7.4, "interaction_parameter_eV_per_shared_site": -0.198, "formation_energy_eV_per_atom": -3.037, "net_spin_moment_μB_per_atom": 0.0, "mean_sizes_of_spin_moments_in_atomic_spheres_μB": {"V": 0.94}, "density_g_per_cm3": 4.62, "volume_Å3_per_atom": 10.87, "volume_above_vegards_law_percent": -0.3, "mean_nearest_neighbour_distances_Å": {"Ca–O": 2.49, "Y–O": 2.42}}, "structure": {"cell": {"a": 5.398, "b": 7.595, "c": 5.301}, "sites": [[{"Ca": 0.75, "Y": 0.25}, "4c", 0.0463, 0.25, 0.4899], ["V", "4a", 0, 0, 0], ["O", "4c", 0.4766, 0.25, 0.5817], ["O", "8d", 0.2142, 0.5418, 0.701]], "relaxed_in": "r²SCAN+U", "starting_structure": "one between the relaxed CaVO3 and YVO3, both begun in the structure of CaVO3, which is a calculated one from the Materials Project"}, "ground_state": {"method": "r²SCAN+U", "program": "dft", "energy_above_hull_meV_per_atom": 1}, "notes_on_the_results": {"notes": ["Among measured and predicted phases the hull is of CaVO3 (P2_1/c) and CaYV2O6 (P2_1), and lies 8 meV per atom below the end members in this structure, from which the mixing energy is taken.", "The cell's spins were started in the antiferromagnetic order that was found for CaVO3, with its ions' orbitals filled as in the end members. Another cell, which was started in YVO3's order, gave a mixing energy of −6.6 meV per atom, at x = 0.25. No other start was tried, so a lower state may exist, and a real alloy's spins may be disordered. The mixing energy is taken from each end member's own lowest state, which for YVO3 is ferromagnetic.", "A U can give moments to a compound with one d electron that really has none, as it does the metal SrVO₃, and VO₂, whose ions really pair. An end member here has similarly small moments, so the alloy's values may share that doubt.", "The structure is the supercell's average, in CaVO3's symmetry, and the atoms lie up to 0.11 Å from its sites. A learned potential took the relaxation's first steps, and DFT finished it."]}, "run_times": {"this_property": ["r²SCAN+U single point, 28 runs (20 atoms): from 9 s (90 k-points, light settings) to 45 s (96 k-points, spin-polarised, light settings) on 4 vCPUs (AMD EPYC), summing to 9.9 min.", "r²SCAN+U single point, 94 runs (spin-polarised): from 10 s (20 atoms, 192 k-points, light settings) to 17 min (80 atoms, 48 k-points) on 16 vCPUs, summing to 86 min.", "r²SCAN+U search for the lowest filling of the orbitals, 7 runs (20 atoms, spin-polarised, light settings): from 15 s to 9.0 min (both of those: 18 k-points) on 4 vCPUs (AMD EPYC), summing to 24 min.", "r²SCAN+U relaxation, 23 runs (spin-polarised): from 16 s (20 atoms, 36 k-points, 5 steps) to 11 min (80 atoms, 3×3×3 k-mesh, 6 steps) on 16 vCPUs (AMD EPYC), summing to 31 min.", "r²SCAN+U single point with band energies, 8 runs (spin-polarised): from 16 s (20 atoms, 200 k-points, bands at 10 k-points) to 14 min (80 atoms, 48 k-points, bands at 119 k-points) on 16 vCPUs (AMD EPYC), summing to 36 min.", "The learned potential PET-OMat, first guess at the structure, which DFT may not use (20 atoms): 9 s on 4 vCPUs (AMD EPYC).", "The learned potential PET-OMat, relaxations of the shaken end members, with the choice of their supercell (80 atoms): 37 s on 4 vCPUs (AMD EPYC).", "icet and the learned potential PET-OMat, search for a special quasirandom structure, and its relaxation to start DFT from (80 atoms): 98 s on 4 vCPUs (AMD EPYC).", "r²SCAN+U relaxation, unconverged, 5 runs (80 atoms, 3×3×3 k-mesh, spin-polarised): from 12 min (7 steps) to 16 min (6 steps) on 16 vCPUs (AMD EPYC), summing to 68 min.", "r²SCAN+U relaxation, unconverged (80 atoms, 3×3×3 k-mesh, spin-polarised, 6 steps): 68 min on 16 vCPUs (AMD EPYC).", "HSE06 single point with band energies (80 atoms, 8 k-points, bands at 3 k-points, spin-polarised): 8.8 min on 32 vCPUs (AMD EPYC).", "Together these used 84 vCPU-hours.", "Its runs, timed or not, include those on its pure end members."]}}